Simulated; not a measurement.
{"formula": "BaLa2Te4", "space_group": "Pnma", "property": "vacancy", "of": {"defect": "Te vacancy", "site": ["Te", "4c", 0.4949, 0.25, 0.2188], "charge": 0}, "method": {"name": "r²SCAN+rVV10 supercell, relaxed in a fixed cell", "program": "dft", "known_error": "In 25 pure metals the vacancy's energy was 0.3 eV from the measured one on average and up to 1.1 eV off, and five vacancies other than O's in compounds with a gap were 0.2 to 1.1 eV too low; no alloy or metallic compound was checked, and of magnetic compounds only two oxides, whose O vacancies were 0.3 and 0.9 eV too high."}, "notes": ["It is in a supercell of 84 atoms that repeats every 13.2 Å.", "In the compound the chemical potential of Te is at most its element's, and wherever it is lower, the vacancy costs less by as much.", "This functional tends to spread electrons that may really be localised, with a distortion and a deep level, and no starting structure was made to localise one.", "Only the neutral defect was calculated, though in a crystal with a gap a charged one may cost less.", "An element's sites are numbered in the order in which the structure lists them.", "The values leave out spin–orbit coupling.", "The remaining notes are on the crystal's structure and ground state.", "Without spin–orbit coupling, a narrow gap in r²SCAN+rVV10 of a compound of Sb, Te, Hg or Tl can be too wide as well as too narrow.", "With spin–orbit coupling a gap in r²SCAN+rVV10 is usually too narrow, so it needn't be nearer the real one than the gap without."], "caution": "Some of these results are doubtful; see the notes after them.", "values": {"formation_energy_with_its_atom_put_in_its_element_eV": 3.58, "the_same_with_no_atom_moved_eV": 3.86, "element_as": "trigonal Te (space group P3_121)", "change_of_net_moment_muB": null}, "structure": {"cell": {"a": 13.236, "b": 4.723, "c": 16.795}, "sites": [["Ba", "4c", 0.2355, 0.25, 0.1588], ["La", "4c", 0.3922, 0.25, 0.4013], ["La", "4c", 0.4392, 0.25, 0.894], ["Te", "4c", 0.1558, 0.25, 0.5104], ["Te", "4c", 0.2275, 0.25, 0.8101], ["Te", "4c", 0.4395, 0.25, 0.5879], ["Te", "4c", 0.4949, 0.25, 0.2188]], "relaxed_in": "r²SCAN+rVV10", "starting_structure": "a guess, made by putting other elements into another crystal's structure, and relaxing or resizing it with learned potentials"}, "ground_state": {"method": "r²SCAN+rVV10", "program": "dft", "energy_above_hull_meV_per_atom": 17, "magnetic_order": "none"}, "notes_on_the_results": {"notes": ["Of the sites that DFT relaxed, the cheapest is Te4.", "Relaxing moves the nearest atoms: 3 La by up to 0.19 Å outwards; 1 Ba by 0.11 Å outwards.", "The crystal's gap in r²SCAN+rVV10 is 1.15 eV, and the vacancy leaves 2.0 electrons in the conduction band or near it. Electrons or holes crowd the band of so small a cell, and an estimate of that, 0.24 eV, has been taken off the energy. Even so, the vacancy's energy can lie 0.5 eV from a lone one's.", "A learned potential (PET-OMat) gave DFT its first guesses, and found no other low minimum by pushing the atoms around this vacancy. Also relaxed: Te3, 0.06 eV higher (its largest move is Te's 0.17 Å and its highest filled level lies about 1.3 eV above the valence band); Te2, 0.27 eV higher (its largest move is Te's 0.15 Å and its highest filled level lies about 1.2 eV above the valence band); Te1, 0.59 eV higher (its largest move is La's 0.25 Å and its highest filled level lies about 1.2 eV above the valence band).", "The net moment changed by 0.89 μB, which can't be trusted, since so small a cell shares the vacancy's electrons or holes between the two spins.", "The remaining notes are on the crystal's structure and ground state.", "The crystal lies 17 meV per atom above another structure of this formula, one built by analogy in space group I-42d.", "The ground state's band edges weren't searched for again with spin–orbit coupling, so its gap with that may be too wide."]}, "run_times": {"this_property": ["The learned potential PET-OMat, relaxations of a supercell with a vacancy (83 atoms, 4 defect positions): 76 s on 16 vCPUs (AMD EPYC).", "r²SCAN+rVV10 relaxation in a fixed cell, 9 runs (2 k-points): from 6.1 min (84 atoms, 4 steps) to 18 min (83 atoms, spin-polarised, 4 steps) on 16 vCPUs, summing to 1.9 h.", "r²SCAN+rVV10 single point, 15 runs: from 34 s (28 atoms, 24 k-points) to 30 min (83 atoms, 8 k-points, spin-polarised) on 16 vCPUs, summing to 1.7 h.", "Together these used 58 vCPU-hours.", "Its runs, timed or not, include those on the perfect crystal, but not any shared ones behind its element's energy."]}}